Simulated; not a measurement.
{"formula": "MgNi2Ge", "space_group": "Cmcm", "property": "plasma frequency and Fermi velocity", "method": {"name": "r²SCAN", "program": "The DFT code and BoltzTraP2 26.3.1", "known_error": "In our tests on 28 metals, its plasma frequencies missed the measured ones by 13% in the median and were mostly too high, most of all in the magnets Fe and FeSn, at 1.7 and 2.6 times the measured."}, "notes": ["BoltzTraP2 interpolated the bands from 810 irreducible k-points. The sums over the Fermi surface are at 300 K, without spin–orbit coupling. The plasma frequency is Drude's, unscreened. All electrons are taken to have one mean free path λ, which isn't calculated. Correlations that make electrons heavier are left out."], "caution": "The crystal's structure or ground state is in some doubt; see the notes after the results.", "values": {"plasma_frequency_eV": 4.2, "rms_fermi_velocity_1e5_m_per_s": 5.37, "resistivity_times_mean_free_path_1e-16_ohm_m2": 16.3, "lowest_plasma_frequency_eV": 3.26, "highest_plasma_frequency_eV": 5.15, "resistivity_times_mean_free_path_along_best_axis_1e-16_ohm_m2": 11.3, "resistivity_times_mean_free_path_along_worst_axis_1e-16_ohm_m2": 25.4}, "structure": {"cell": {"a": 3.149, "b": 10.092, "c": 6.82}, "sites": [["Mg", "4c", 0, 0.0292, 0.25], ["Ni", "8f", 0, 0.3618, 0.0445], ["Ge", "4c", 0, 0.758, 0.25]], "relaxed_in": "r²SCAN", "starting_structure": "a calculated one from the Alexandria database"}, "ground_state": {"method": "r²SCAN", "program": "dft", "energy_above_hull_meV_per_atom": 106, "magnetic_order": "none"}, "notes_on_the_results": {"notes": ["The plasma frequency is 5.15 eV along a, 3.99 along c and 3.26 along b, with a root mean square of 4.20. On their own k-mesh, these sums have 0.32 states per eV and atom at the Fermi level.", "The resistivity times λ is 11.3 × 10⁻¹⁶ Ω m² along a, 17.9 along c and 25.4 along b, with a harmonic mean of 16.3.", "The remaining notes are on the crystal's structure and ground state.", "Another structure of this formula, one built by analogy with a form of SrNi₂Ge, in space group P6_3/mmc, lies 48 meV per atom below the crystal."]}, "run_times": {"this_property": ["r²SCAN single point with band energies (8 atoms, 432 k-points, bands at 144 k-points): 36 s on 4 vCPUs (Intel Xeon).", "r²SCAN single point with band energies, 4 runs (8 atoms, 432 k-points): from 11 s (bands at 339 k-points) to 22 s (bands at 810 k-points) on 16 vCPUs (Intel Xeon), summing to 57 s.", "BoltzTraP2, band interpolation and Boltzmann transport, 3 runs (8 atoms, 6 bands): from 6 s (339 irreducible k-points) to 8 s (810 irreducible k-points) on 4 vCPUs (AMD EPYC), summing to 22 s.", "Together these used 19 vCPU-minutes."]}}